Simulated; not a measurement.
{"formula": "NaMn2VF8", "space_group": "Cmmm", "property": "relaxed structure and formation energy", "method": {"name": "r²SCAN+U (U = 1.7 eV on Mn and 1 eV on V)", "program": "dft", "known_error": "On oxides and halides with a U in our tests, it missed measured formation enthalpies by 0.03 eV per atom and volumes by 1% on average. Its competing phases and elements may have used any of our builds. Put on one zero, their energies agreed within 0.13 meV per atom in nine of ten, but about one magnetic run in fifty ended in another state."}, "notes": ["A learned potential took the relaxation's first steps, and DFT finished it. No distortion of lower symmetry was looked for, except any that an order of spins or orbitals brings, so the crystal may be unstable against one.", "The hull is built from a list of measured and predicted phases of these elements, in the same method. Most of those were relaxed by a learned potential and then loosely by DFT, which in a few left the potential's cell as it was.", "The energies of the metals with a U, and of O₂, F₂ and Cl₂, each have a shift that is fitted to measured formation enthalpies.", "In our tests on fluorides of Cr and Co, the method favoured the metal's higher valence by about 0.2 eV per metal atom, which bears on the energy above the hull.", "A label such as F1 counts that element's sites, in the structure's order.", "The formation energy is relative to bcc Na, Mn's fitted energy, V's fitted energy and F₂'s fitted energy.", "Our list of phases has no other structure of this formula, so none was compared.", "Its gap is called direct or indirect in the zone of the magnetic cell, which is twice as large as the crystal's primitive cell and folds its bands.", "In our tests on five chlorides and bromides, the gap in r²SCAN with a U was up to 1.5 eV too narrow. We have tested no fluoride, whose gap may be several eV too narrow.", "r²SCAN+U can choose the wrong magnetic order, or give one to a crystal that really has none."], "caution": "Some of these results are doubtful; see the notes after them.", "values": {"formation_energy_eV_per_atom": -3.053, "energy_above_hull_meV_per_atom": 11, "band_gap_eV": 1.89, "gap_is_direct": true, "least_direct_gap_eV": 1.89, "density_g_per_cm3": 3.59, "volume_Å3_per_atom": 12.96, "magnetic_order": "antiferromagnetic", "kind_of_order_is_decided_in_this_method": true, "net_moment_μB_per_formula_unit": 0.0, "dimensions_of_bonding": 3, "is_polar": false, "nearest_neighbours_Å": {"V–F": 1.92, "Mn–F": 2.08, "Na–F": 2.16}, "neighbours": {"Na": "6 F (2 at 2.16 and 4 at 2.31 Å) [NaF₆ octahedron, angles 70 to 110°]", "Mn": "6 F (2 at 2.08, 2 at 2.13 and 2 at 2.18 Å) [MnF₆ octahedron, angles 76 to 101°]", "V": "6 F (4 at 1.92 and 2 at 2.03 Å) [VF₆ octahedron]", "F1": "2 Mn at 2.08 Å and 1 Na at 2.16 Å", "F2": "1 V at 2.03 Å and 2 Mn at 2.18 Å", "F3": "1 V at 1.92 Å, 1 Mn at 2.13 Å and 1 Na at 2.31 Å"}, "shortest_distances_of_other_pairs_Å": {"Mn–Mn": 3.26, "Na–V": 3.29, "Na–Mn": 3.8, "Mn–V": 3.81}, "lowest_mixture_of_other_formulas": [{"formula": "MnF2", "space_group": "P4_2/mnm", "share_of_atoms": 0.5, "formation_energy_eV_per_atom": -2.953, "structure_is_from": "the Materials Project"}, {"formula": "NaVF4", "space_group": "P2_1/c", "share_of_atoms": 0.5, "formation_energy_eV_per_atom": -3.175}], "energy_above_that_mixture_meV_per_atom": 11}, "structure": {"cell": {"a": 6.868, "b": 6.886, "c": 6.575}, "sites": [["Na", "2a", 0, 0, 0], ["Mn", "4l", 0, 0.5, 0.248], ["V", "2d", 0, 0, 0.5], ["F", "4i", 0, 0.3134, 0], ["F", "4j", 0, 0.2942, 0.5], ["F", "8o", 0.1927, 0, 0.2881]], "relaxed_in": "r²SCAN+U (U = 1.7 eV on Mn and 1 eV on V)", "before_relaxation": {"source": "a calculated one from the Alexandria database", "space_group": "Cmmm", "cell": {"a": 6.973, "b": 6.985, "c": 6.692}, "sites": [["Na", "2a", 0, 0, 0], ["Mn", "4l", 0, 0.5, 0.2469], ["V", "2d", 0, 0, 0.5], ["F", "4i", 0, 0.3141, 0], ["F", "4j", 0, 0.2919, 0.5], ["F", "8o", 0.1949, 0, 0.2868]]}}, "notes_on_the_results": {"notes": ["Through its 6 F, Na shares edges with 2 V, and corners with 8 Mn. Through its 6 F, Mn shares edges with 2 Mn, and corners with 4 Na and 4 V. Through its 6 F, V shares edges with 2 Na, and corners with 8 Mn.", "The relaxed crystal is itself among the listed phases, one from Alexandria.", "Occupations of the d shells' natural orbitals, out of 1 for each spin, with U = 1.7 eV on Mn and 1 eV on V: Mn, majority 1.00 × 3, 0.99 × 2 and minority 0.07, 0.06, 0.03, 0.02 × 2; V, majority 0.99 × 2, 0.24, 0.16, 0.13 and minority 0.18, 0.16, 0.09, 0.07 × 2.", "The electrons with a U may settle in several states, and this is the lowest that a search found in this cell."]}, "run_times": {"relaxation_and_ground_state": ["The learned potential PET-OMat, first guess at the structure, which DFT may not use (12 atoms): 7 s on 4 vCPUs (AMD EPYC).", "r²SCAN+U single point, 20 runs (spin-polarised): from 15 s (12 atoms, 72 k-points, light settings) to 46 s (12 atoms, 256 k-points) on 4 vCPUs (Intel Xeon), summing to 9.1 min.", "r²SCAN+U single point, 3 runs (24 atoms, spin-polarised): from 11 s (32 k-points, light settings) to 39 s (128 k-points) on 16 vCPUs, summing to 72 s.", "r²SCAN+U search for the lowest filling of the orbitals, 2 runs (3×3×3 k-mesh, spin-polarised, light settings): 23 s (24 atoms) and 3.0 min (12 atoms) on 4 vCPUs (Intel Xeon).", "r²SCAN+U relaxation (12 atoms, 72 k-points, spin-polarised, 6 steps): 9 s on 16 vCPUs (Intel Xeon).", "r²SCAN+U single point with band energies, 2 runs (24 atoms, 128 k-points, spin-polarised): 37 s (bands at 41 k-points) and 38 s (bands at 72 k-points) on 16 vCPUs (Intel Xeon).", "Together these used 92 vCPU-minutes."]}}